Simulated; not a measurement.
{"subject": "A step of wet etching: the W–O bond of WO₂(OH)–OWO₂OH, attacked in water by water, with no further water molecules", "context": "The cluster is a free molecule that stands for one site of WO₃, as on the metal in an oxidising bath, with no lattice to hold it. A metal starts with at most four neighbours here, fewer than it has in many solids, and so may react far more easily than its film. Its levels include its uptake of water, which is taken to be fast, so they aren't like for like with a nonmetal's. It can take up only the case's own few waters, which it shares with any second metal, so it may still have too few. The etchant is met in rinses and every aqueous bath. Clusters and etchants are crossed systematically, so this needn't be a workable etch, and one step's rate isn't a film's etch rate.", "cluster_smiles": "[O]=[W](=[O])([OH])[O:2][W:1](=[O])(=[O])[OH]", "etchant_smiles": "[OH2:3]", "numbered_atoms": "1 is the centre, 2 leaves it, and 3 or an atom like it attacks. Protons on N, O, S and halogens are free to move, so the names are of the starting forms.", "total_charge": 0, "method": {"search": "A learned potential (OrbMol-v2), with a correction for the solvent that we fitted to DFT, searched at random for the complexes, intermediates and saddles, with protons passing directly or by way of the other molecules. It kept only paths on which the named etchant breaks the named bond, though a water may bind the centre too, and which leave the cluster's other bonds whole. So an attack by another of the molecules, on another bond or on a capping group may be faster. It also left out structures with a further bridge to a metal, which can be much lower. Most of that search ran on a quicker network that we taught to copy the potential, which then refined the lowest. A second search tried more of the waters on each metal, and other ways of sharing them and their protons, at the minima and saddles of the likelier paths, and a third did so again at those that then seemed to decide the barrier. DFT converged those that seemed clearly lower, and ωB97M-V chose among them. B3LYP-D4 binds each of a metal's ligands about 10 kJ/mol more weakly than ωB97M-V. That, and its liking for H₃O⁺, were then allowed for in choosing those forms, the paths and the side wells. All structures are closed shells, so no path by way of radicals, or of the solid's own electrons and holes, was searched.", "structures_and_vibrations": "B3LYP-D4 in PySCF, in a C-PCM continuum of water with SMD's radii (but at least 2 Å for metals), then converged the lowest candidates, followed each saddle downhill to both its ends by relaxations in short steps, and gave the vibrations, by differences of its forces. Its basis is def2-SVP on H to F, and def2-TZVP on heavier atoms without the main groups' f functions, with diffuse functions on N, chalcogens and halogens. Every structure, vibration and energy here is from DFT or beyond. ", "energies": "Final energies are single points by PySCF, in the def2-TZVPD basis with density fitting, in SMD's continuum of water at 25 °C, with SMD18's radii for Br and I and at least 2 Å for each metal. Elements past Kr have def2's scalar-relativistic core potentials, and there is no other relativity, no spin–orbit coupling and no counterpoise correction. The second continuum is C-PCM, with 1.2 times the van der Waals radii (1.32 Å for H, and at least 2.4 Å for metals) and no surface tensions. The values in a vacuum are on the same structures. There most ions with two or more negative charges don't bind their last electrons, which only the basis holds in. CCSD(T) is a composite estimate of its basis limit in a vacuum, with ωB97M-V's solvation energy added: Hartree–Fock in quadruple zeta, MP2's correlation extrapolated from triple and quadruple zeta (both by PySCF), and Psi4's DLPNO-CCSD(T) less its local MP2 in triple zeta, with its normal cut-offs, but for a tight one on pairs and looser ones on triples. The bases are jun-cc-pV(n+d)Z for H, B to F and Al to Cl, cc-pwCVnZ for the d block, and aug-cc-pwCVnZ less its highest diffuse shell for the heavier p block, with core potentials from Cu on. The d block's outer cores and the heavier p block's d shells are correlated, and other cores are frozen. On 14 small reactions of ours, the local approximation was 0.014 eV (0.6% of their mean size) from canonical CCSD(T) on average, and at most 0.04 eV (3%), and bound every complex a little too weakly.", "charges_and_bond_orders": "Charges, Wiberg's bond orders (both in intrinsic atomic orbitals) and frontier levels are ωB97M-V's in SMD. Atoms are numbered by their lines in that point's own structure, and angles are in degrees.", "free_energies": "A free energy adds to each method's energy the zero-point and thermal terms of a rigid rotor and harmonic oscillator, with Grimme's free-rotor entropy for soft modes, at 1 mol/L. Each state is the lowest arrangement that was found for it, with no symmetry number or entropy of conformers, so values are for one bond. Changes of conformer and of hydrogen bonds, the moves of protons away from an intermediate's centre or within the reactants' and products' complexes, and a metal's uptake of water are all taken to be fast.", "barriers_and_rates": "The barrier is the largest rise in free energy along the path, from the separate reactants, their complex, or any intermediate that is reached before that rise's top. B3LYP-D4, with estimated thermal terms, judges which minima off the path are so reached. But where such a minimum seemed deep enough to raise the barrier, and its way in lay within about 30 kJ/mol of that top, ωB97M-V at 25 °C settles it for all methods. Every method's barrier is along the path that is lowest by ωB97M-V, which needn't be its own lowest. Rates are Eyring's, with no tunnelling or recrossing. The continuum is that of pure water at 25 °C at every temperature, which is a rough stand-in for a hot or concentrated bath, and its own entropy is counted in the energy. Bringing molecules together costs a gas's entropy here, so a barrier from the separate reactants probably grows too fast with temperature, by roughly 15 kJ/mol in 100 K, and these rates give no reliable activation energy."}, "known_errors": "These calculations missed their check against measurements, in every method. On 31 measured rates of molecules in water, ωB97M-V's barriers are 13 kJ/mol (17%) off on average, which is over a hundredfold in rate. It orders 49 of 53 clearly different pairs of molecules' rates rightly, but its differences are about as far off as the measured ones are large. Against 19 etch rates of Si, Ge and their compounds, each taken as one site's barrier, it's 27 kJ/mol (30%) off, and orders only 16 of 21 clear pairs rightly, so it doesn't predict selectivities. Its 22 activation energies are 30 kJ/mol (51%) too low on average. No molecule tested an oxidation, fluoride's attack on Si, or any bond of Si or Ge but Si–O, and nothing tested HfO₂, ZrO₂, a low-k film or any III–V compound but AlN. For metals, ωB97M-V's barriers are 15 kJ/mol (29%) too low on average for eight exchanges on dissolved Al and Ga. Against nine etch rates of metals' oxides they are 44 (54%) too low, and order only 8 of 14 clear pairs rightly. In our own tests, three new searches in place of the one, with an earlier and less thorough way of following them up, moved 102 barriers by 4 kJ/mol (6%) on average, 13 of them by over 10, and by at most 26. Converging and vibrating the structures again in a triple-zeta basis on every atom moved 21 smaller cases' barriers by 1.2 kJ/mol (1.4%) on average, and by at most 4. The forces leave out the grid's response. Adding it, on a finer grid, moved 34 structures' free energies by 0.3 kJ/mol on average (0.4% of a typical barrier), and by at most 3.", "separate_reactants": {"about": "The zero of every level is the cluster alone at 1 mol/L, and the etchant together with its waters at 55.3 mol/L, each in the continuum. Its metal has taken up no more water there, so the other levels include any that it then binds.", "cluster": {"centre": "W6", "centre's_charge": 2.16, "centre's_neighbours": [{"atoms": "W6–O5", "group": "O(W), which leaves", "length_ang": 1.892, "bond_order": 0.8, "charge": -0.81, "hydrogen_bonds_accepted": 0}, {"atoms": "W6–O7", "group": "OH", "length_ang": 1.877, "bond_order": 0.91, "charge": -0.78, "hydrogen_bonds_accepted": 0, "angle_from_the_leaving_atom": 113}, {"atoms": "W6–O8", "group": "O", "length_ang": 1.726, "bond_order": 1.68, "charge": -0.71, "hydrogen_bonds_accepted": 0, "angle_from_the_leaving_atom": 110}, {"atoms": "W6–O9", "group": "O", "length_ang": 1.725, "bond_order": 1.69, "charge": -0.71, "hydrogen_bonds_accepted": 0, "angle_from_the_leaving_atom": 109}], "highest_filled_eV": -11.31, "lowest_empty_eV": 0.129, "imaginary_modes_counted_as_real_per_cm": ["20i"]}, "etchant_with_its_waters": {"molecules": "H₂O", "highest_filled_eV": -11.678}}, "mechanism": "hydrolysis, in which the metal's uptake of water isn't counted as a step of its own", "lowest_path_found": [{"point": "the reactants' complex", "molecules": "W₂H₄O₈", "free_energy_at_25_C_kJ_per_mol": {"ωB97M-V": -0.4, "PBE0-D3(BJ)": 2.0, "r²SCAN-D4": -4.3, "LC-ωPBE-D3(BJ)": 1.5, "ωB97M-V in C-PCM": -9.3}, "energy_without_thermal_terms_by_ωB97M-V_kJ_per_mol": -41.4, "centre": "W6", "centre's_charge": 2.11, "centre's_neighbours": [{"atoms": "W6–O5", "group": "O(W), which leaves", "length_ang": 1.939, "bond_order": 0.69, "charge": -0.82, "hydrogen_bonds_accepted": 0}, {"atoms": "W6–O7", "group": "OH", "length_ang": 1.907, "bond_order": 0.84, "charge": -0.8, "hydrogen_bonds_accepted": 0, "angle_from_the_leaving_atom": 130}, {"atoms": "W6–O8", "group": "O", "length_ang": 1.73, "bond_order": 1.7, "charge": -0.69, "hydrogen_bonds_accepted": 0, "angle_from_the_leaving_atom": 98}, {"atoms": "W6–O9", "group": "O", "length_ang": 1.725, "bond_order": 1.69, "charge": -0.7, "hydrogen_bonds_accepted": 0, "angle_from_the_leaving_atom": 110}, {"atoms": "W6–O10", "group": "OH₂", "length_ang": 2.356, "bond_order": 0.21, "charge": -0.73, "hydrogen_bonds_accepted": 0, "angle_from_the_leaving_atom": 80}]}, {"point": "saddle 1", "what": "Between the two ends of its descents, W6–O5 breaks.", "unstable_mode_per_cm": "50i", "that_mode_mostly_changes": ["O5–W6"], "free_energy_at_25_C_kJ_per_mol": {"ωB97M-V": 25.0, "PBE0-D3(BJ)": 25.8, "r²SCAN-D4": 19.6, "LC-ωPBE-D3(BJ)": 27.8, "ωB97M-V in C-PCM": 20.4}, "energy_without_thermal_terms_by_ωB97M-V_kJ_per_mol": -12.8, "centre": "W6", "centre's_charge": 2.13, "centre's_neighbours": [{"atoms": "W6–O5", "group": "O(W), which leaves", "length_ang": 2.792, "bond_order": 0.08, "charge": -0.74, "hydrogen_bonds_accepted": 0}, {"atoms": "W6–O7", "group": "O", "length_ang": 1.742, "bond_order": 1.56, "charge": -0.73, "hydrogen_bonds_accepted": 1, "angle_from_the_leaving_atom": 82}, {"atoms": "W6–O8", "group": "O", "length_ang": 1.722, "bond_order": 1.73, "charge": -0.68, "hydrogen_bonds_accepted": 0, "angle_from_the_leaving_atom": 170}, {"atoms": "W6–O9", "group": "OH", "length_ang": 1.885, "bond_order": 0.88, "charge": -0.78, "hydrogen_bonds_accepted": 0, "angle_from_the_leaving_atom": 76}, {"atoms": "W6–O10", "group": "OH", "length_ang": 1.891, "bond_order": 0.87, "charge": -0.79, "hydrogen_bonds_accepted": 0, "angle_from_the_leaving_atom": 70}]}, {"point": "the products' complex", "molecules": "2 WH₂O₄", "free_energy_at_25_C_kJ_per_mol": {"ωB97M-V": 23.1, "PBE0-D3(BJ)": 17.5, "r²SCAN-D4": 15.7, "LC-ωPBE-D3(BJ)": 24.7, "ωB97M-V in C-PCM": 45.3}, "energy_without_thermal_terms_by_ωB97M-V_kJ_per_mol": -16.0, "centre": "W6", "centre's_charge": 2.17, "centre's_neighbours": [{"atoms": "W6–O5", "group": "O(W), which leaves", "length_ang": 3.722, "bond_order": 0, "charge": -0.75, "hydrogen_bonds_accepted": 1}, {"atoms": "W6–O7", "group": "O", "length_ang": 1.741, "bond_order": 1.57, "charge": -0.73, "hydrogen_bonds_accepted": 1}, {"atoms": "W6–O8", "group": "O", "length_ang": 1.723, "bond_order": 1.71, "charge": -0.69, "hydrogen_bonds_accepted": 0}, {"atoms": "W6–O9", "group": "OH", "length_ang": 1.893, "bond_order": 0.85, "charge": -0.77, "hydrogen_bonds_accepted": 1}, {"atoms": "W6–O10", "group": "OH", "length_ang": 1.868, "bond_order": 0.95, "charge": -0.78, "hydrogen_bonds_accepted": 0}]}], "barrier": {"at_25_C_kJ_per_mol": {"ωB97M-V": 25.5, "PBE0-D3(BJ)": 25.8, "r²SCAN-D4": 23.9, "LC-ωPBE-D3(BJ)": 27.8, "ωB97M-V in C-PCM": 54.6}, "range_over_the_methods_kJ_per_mol": 30.7, "that_range_as_percent_of_ωB97M-V's_barrier": 121, "by_ωB97M-V_it_runs": "from the reactants' complex to saddle 1", "its_parts_by_ωB97M-V_kJ_per_mol": {"energy_in_a_vacuum": -4.6, "the_continuum": 33.2, "zero_point_energy": -5.2, "thermal_enthalpy": -2.3, "minus_T_times_entropy": 4.4}, "the_same_rise_by_the_structures'_B3LYP-D4_kJ_per_mol": 27.3}, "rates": [{"celsius": 25, "barrier_by_ωB97M-V_kJ_per_mol": 25.5, "log10_of_the_rate_per_second_in_pure_water": {"ωB97M-V": 8.3, "PBE0-D3(BJ)": 8.3, "r²SCAN-D4": 8.6, "LC-ωPBE-D3(BJ)": 7.9, "ωB97M-V in C-PCM": 3.2}}, {"celsius": 80, "barrier_by_ωB97M-V_kJ_per_mol": 31.1, "log10_of_the_rate_per_second_in_pure_water": {"ωB97M-V": 8.3, "PBE0-D3(BJ)": 8.2, "r²SCAN-D4": 9.1, "LC-ωPBE-D3(BJ)": 7.9, "ωB97M-V in C-PCM": 4.7}}, {"celsius": 160, "barrier_by_ωB97M-V_kJ_per_mol": 39.8, "log10_of_the_rate_per_second_in_pure_water": {"ωB97M-V": 8.2, "PBE0-D3(BJ)": 8.1, "r²SCAN-D4": 8.8, "LC-ωPBE-D3(BJ)": 7.8, "ωB97M-V in C-PCM": 5.7}}], "net_reaction": {"about": "That bond's reaction with the neutral reagent, between separate molecules in the continuum with no explicit water, each at 1 mol/L but for water, which is pure. Against eight measured equilibria, ωB97M-V's net reactions are 28 kJ/mol (109%) too favourable for the four in which HF replaces a borate's OH, and 6 (47%) off on average for the rest.", "smiles": "O + [O]=[W](=[O])([OH])[O][W](=[O])(=[O])[OH] >> [O]=[W](=[O])([OH])[OH] + [O]=[W](=[O])([OH])[OH]", "free_energy_at_25_C_kJ_per_mol": {"ωB97M-V": 1.2, "PBE0-D3(BJ)": 3.6, "r²SCAN-D4": 1.2, "LC-ωPBE-D3(BJ)": 4.3, "CCSD(T)": 12.2, "ωB97M-V in C-PCM": -3.8}, "energy_without_thermal_terms_by_ωB97M-V_kJ_per_mol": 19.2}, "starts_in_the_search": 11304, "series": ["MO₂(OH)–OMO₂OH, in which what changes is the element M", "WO₂(OH)–OWO₂OH with each etchant"], "structures_ang": {"the separate cluster": ["O -0.228 2.588 -0.839", "W -0.956 1.049 -1.123", "O -0.570 0.574 -2.736", "O -2.811 1.260 -0.918", "O -0.239 -0.227 0.076", "W 1.154 -0.671 1.278", "O 2.332 -1.953 0.576", "O 2.083 0.738 1.639", "O 0.449 -1.233 2.748", "H -3.438 0.774 -1.482", "H 2.223 -2.899 0.780"], "the reactants' complex": ["O 1.926 0.521 2.581", "W 0.467 -0.179 1.980", "O -0.776 1.032 2.046", "O -0.075 -1.638 3.034", "O 0.687 -0.645 0.186", "W 0.674 0.030 -1.632", "O -0.528 -0.331 -3.067", "O 1.995 -0.910 -2.234", "O 1.235 1.661 -1.670", "O -1.372 0.892 -0.844", "H 0.554 -2.112 3.607", "H -1.317 0.226 -3.178", "H -2.119 0.272 -0.899", "H -1.350 1.183 0.090"], "saddle 1": ["O 1.413 -2.368 2.060", "W 0.358 -1.178 1.388", "O -0.288 0.013 2.691", "O -1.036 -2.043 0.491", "O 1.215 -0.234 0.202", "W -0.304 1.089 -1.732", "O -1.299 -0.334 -1.578", "O -0.996 2.040 -2.990", "O -0.440 2.200 -0.215", "O 1.412 0.687 -2.416", "H -1.313 -1.550 -0.331", "H -0.377 1.820 0.680", "H -0.290 -0.204 3.640", "H 1.945 0.062 -1.891"], "the products' complex": ["O 1.081 -2.471 2.710", "W 0.580 -1.416 1.436", "O -0.161 0.132 2.185", "O -0.670 -2.303 0.361", "O 1.965 -0.989 0.463", "W -0.436 1.034 -1.535", "O -1.263 -0.495 -1.637", "O -0.844 1.990 -2.910", "O -0.950 1.838 0.101", "O 1.409 0.745 -1.564", "H -0.938 -1.796 -0.451", "H -1.103 2.796 0.181", "H -0.416 0.856 1.560", "H 1.746 0.078 -0.902"]}, "run_times": ["search by a learned potential (OrbMol-v2) plus a model of solvation, 4 runs (11 to 14 atoms): 97 to 1,622 s each on 16 vCPUs (AMD EPYC).", "convergence of saddles, with the descents to their ends, by B3LYP-D4 in C-PCM water, in PySCF (14 atoms): 487 s on 8 vCPUs (AMD EPYC).", "relaxation of the lowest candidates by B3LYP-D4 in C-PCM water, in PySCF, 3 runs (11 to 14 atoms): 272 to 675 s each on 8 vCPUs (AMD EPYC, Intel Xeon).", "vibrations by B3LYP-D4 in C-PCM water, in PySCF, 4 runs (11 to 14 atoms): 156 to 337 s each on 16 vCPUs (AMD EPYC, Intel Xeon).", "def2-TZVPD single points in PySCF, in four functionals in SMD water, and in ωB97M-V also in C-PCM and a vacuum, 6 runs (3 to 14 atoms): 18 to 661 s each on 4 vCPUs (AMD EPYC, Intel Xeon).", "search by a learned potential (OrbMol-v2) plus a model of solvation, 2 runs (3 to 7 atoms): 10 to 144 s each on 4 vCPUs (AMD EPYC).", "relaxation of the lowest candidates by B3LYP-D4 in C-PCM water, in PySCF, 2 runs (3 to 7 atoms): 17 to 78 s each on 4 vCPUs (AMD EPYC).", "vibrations by B3LYP-D4 in C-PCM water, in PySCF, 2 runs (3 to 7 atoms): 7 to 67 s each on 4 vCPUs (AMD EPYC)."]}